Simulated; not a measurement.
{"molecule": "MnS2", "what": "The cross section and rate for the ionisation of manganese disulfide by electrons, with its polarisability, in the gas", "formula": "MnS2", "about": "Each species is calculated as one molecule in vacuum, in its lowest form found. Molecules are chosen to fill series, and some have never been made.", "series": ["The ions of MS2, in the gas"], "method": {"structure": "The lowest form found of the neutral, a quartet, from starts that the learned potential OrbMol-v2 proposed. It was relaxed in ωB97X-D3(BJ), in PySCF.", "cross_section": "The binary-encounter-Bethe (BEB) model of Kim and Rudd (Phys. Rev. A 50, 3954), a formula with no fitted constant, on the binding and kinetic energies of Hartree–Fock orbitals from PySCF 2.15.1. Those are in def2-TZVP. The level with the largest share (95%) of the orbital that ωB97X-D3(BJ)'s ion lacks is moved to ωB97M-V's vertical ionisation energy, as is any that lies above that, and the others keep Hartree–Fock's energies, which are often too deep. The rates depend strongly on those levels, so they're rougher than the peak. It's the total over all the ions that a collision gives, but leaves out excitation followed by autoionisation. Orbitals of like energies are listed together. Atoms beyond Ne have that basis uncontracted, and SBKJC core potentials, after Huo and Kim (Chem. Phys. Lett. 319, 576). Ionisation from those cores is left out.", "on_G₀W₀'s_levels": "The same sum, on ωB97X-D3(BJ)'s orbitals in that basis, with their binding energies from PySCF's G₀W₀ (density-fitted, by analytic continuation), and with no level moved. Each estimates a band of the photoelectron spectrum, without spin–orbit coupling, though beyond about 20 eV a real band often breaks up into satellites. Levels that DFT puts deeper than 40 eV only keep DFT's energies, and are marked so. A level's make-up is Löwdin's, in the free atoms' orbitals. Each spin has levels of its own, which only roughly stand for the ion's multiplets.", "dipole_and_polarisability": "ωB97M-V without its VV10 term, in PySCF, with all electrons in x2c-TZVPPall and diffuse functions. The polarisability is the electronic part alone, from the dipole in small static fields."}, "checks_against_measurements": ["On 1 measured peak cross section of a transition metal's compound, BEB on Hartree–Fock's levels is off by 0.30 Å² (2.0%), but that is too few to judge. BEB on G₀W₀'s levels is off by 9.7%.", "The rates, and the cross sections away from the peak, aren't checked.", "On 23 measured first photoelectron bands of transition metals' compounds (mostly closed shells), G₀W₀ is off by a mean of 0.25 eV (2.6%) and at most 0.7 eV, which passes the limit of 5% that was set beforehand. Their deeper levels aren't checked.", "On 16 measured polarisabilities (of hydrides, halides, three metallocenes and OsO4), ωB97M-V is off by a mean of 0.31 Å³ (3.6%), which passes the limit of 6% that was set beforehand, as do its trends. It had no case like this one, so this counts as unchecked."], "doubts": ["Some of these results are doubtful; see the notes after them."], "vertical_ionisation_energy_eV": {"ωB97M-V": 9.29, "PBE0-D3(BJ)": 9.02, "r²SCAN-D4": 9.05, "B2GP-PLYP-D3(BJ)": 9.11, "CCSD(T)": 9.22}, "Hartree–Fock_orbitals_[binding_eV,kinetic_eV,electrons]": [[9.8, 21.6, 2, "moved to the ionisation energy"], [10.5, 21.4, 1], [10.6, 18.1, 2], [11.2, 21.9, 1], [11.5, 26.8, 1], [12.4, 18.8, 2], [12.5, 21.7, 1], [17.4, 139.9, 1], [18.3, 171.1, 4], [22.4, 13.0, 1], [23.3, 25.9, 1], [25.6, 12.9, 2], [61.8, 92.1, 3], [76.1, 94.7, 3], [100.8, 50.4, 1], [112.7, 51.2, 1]], "BEB_cross_section_Å²": {"10 eV": 0.138, "12 eV": 0.945, "15 eV": 2.84, "20 eV": 5.37, "30 eV": 8.38, "50 eV": 10.4, "70 eV": 10.5, "100 eV": 9.86, "200 eV": 7.6, "500 eV": 4.45, "1000 eV": 2.71}, "its_peak": {"eV": 62, "Å²": 10.5}, "BEB_rate_coefficient_for_Maxwellian_electrons_m³_per_s": {"kT = 2 eV": {"value": 4.8e-16, "with_the_methods'_highest_and_lowest_ionisation_energies": [4.8e-16, 5.2e-16]}, "kT = 3 eV": {"value": 3.5e-15, "with_the_methods'_highest_and_lowest_ionisation_energies": [3.5e-15, 3.7e-15]}, "kT = 5 eV": {"value": 2e-14, "with_the_methods'_highest_and_lowest_ionisation_energies": [2e-14, 2.1e-14]}, "kT = 10 eV": {"value": 8.9e-14, "with_the_methods'_highest_and_lowest_ionisation_energies": [8.9e-14, 9.1e-14]}}, "on_G₀W₀'s_levels": {"G₀W₀_levels_[binding_eV,kinetic_eV,electrons,make-up]": [[9.5, 27.1, 2, "95% S 3p"], [10.2, 21.2, 3, "95% S 3p"], [10.7, 22.3, 1, "97% S 3p"], [10.9, 46.6, 1, "53% S 3p, 28% Mn 4s"], [11.4, 21.6, 2, "93% S 3p"], [12.0, 27.4, 1, "77% S 3p"], [13.4, 155.7, 2, "94% Mn 3d"], [13.6, 125.4, 1, "70% Mn 3d, 20% S 3p"], [13.7, 174.4, 2, "99% Mn 3d"], [20.3, 13.1, 1, "99% S 3s"], [20.7, 17.1, 1, "79% S 3s"], [21.5, 13.3, 2, "92% S 3s"], [57.0, 92.3, 3, "100% Mn 3p", "DFT's"], [63.3, 94.3, 3, "100% Mn 3p", "DFT's"], [89.9, 50.3, 1, "99% Mn 3s", "DFT's"], [95.7, 51.0, 1, "99% Mn 3s", "DFT's"]], "BEB_cross_section_Å²": {"10 eV": 0.0773, "12 eV": 1.05, "15 eV": 3.07, "20 eV": 5.76, "30 eV": 9.1, "50 eV": 11.3, "70 eV": 11.4, "100 eV": 10.8, "200 eV": 8.45, "500 eV": 4.98, "1000 eV": 3.04}, "its_peak": {"eV": 64, "Å²": 11.5}, "BEB_rate_coefficient_for_Maxwellian_electrons_m³_per_s": {"kT = 2 eV": 5.1e-16, "kT = 3 eV": 3.8e-15, "kT = 5 eV": 2.2e-14, "kT = 10 eV": 9.6e-14}, "agreement": "Its first level, at 9.52 eV, is 2% above ωB97M-V's vertical ionisation energy. Its peak is 9% above that on Hartree–Fock's levels, and its rate at kT = 3 eV is 7% above theirs."}, "in_ωB97M-V": {"dipole_moment_D": 0.01, "mean_polarisability_Å³": 11.6}, "atoms_in_ωB97X-D3(BJ)_Å": "Mn 0.000 0.000 0.000; S -1.844 0.472 1.105; S 1.842 -0.476 -1.106", "notes_on_the_results": {"doubts": ["In ωB97M-V, MnS2 is a mixture of spins (⟨S²⟩ is 5.44, against 3.75 for a pure quartet), and no energy is corrected for that.", "In ωB97M-V, MnS2⁺ at the neutral's structure is a mixture of spins (⟨S²⟩ is 4.48, against 2.00 for a pure triplet), and no energy is corrected for that."]}, "run_times": ["ωB97X-D3(BJ) relaxations of a neutral species, with its vibrations, and its single points in four functionals and with spin–orbit coupling, and its ions at that structure, its Hartree–Fock orbitals and its dipole in small fields, in PySCF (3 atoms): 692 s on 4 vCPUs (AMD EPYC).", "ωB97X-D3(BJ) single points of a neutral and its cation, with the neutral's Hartree–Fock orbitals and G0W0 levels, in PySCF (3 atoms): 71 s on 4 vCPUs (AMD EPYC)."]}